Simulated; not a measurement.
{"formula": "KLi3GeO4", "space_group": "P-1", "property": "spin–orbit splittings at the band edges", "method": {"name": "r²SCAN with spin–orbit coupling", "program": "dft", "known_error": "In our tests on 11 semiconductors with no atom heavier than tellurium, r²SCAN's split-off energies were typically 5% under the measured ones (in Carrier and Wei, arXiv:cond-mat/0403409), while its gaps are usually too narrow, and its spin splittings have had only one test against measurement (Sakano et al., arXiv:1205.3005)."}, "notes": ["The bands, and so the gap, were made self-consistent with spin–orbit coupling, with no atom moved.", "The crystal has an inversion, which with time reversal keeps every level twofold, so no band's spins are split.", "Coordinates of k are in the reciprocal axes of the conventional cell.", "The remaining notes are on the crystal's structure and ground state.", "The gap in r²SCAN is typically 20 to 30% too narrow, by our tests."], "structure": {"cell": {"a": 5.83, "b": 7.447, "c": 9.889, "alpha": 83.47, "beta": 76.48, "gamma": 79.65}, "sites": [["K", "2i", 0.0014, 0.3836, 0.3845], ["K", "2i", 0.0414, 0.1412, 0.128], ["Li", "2i", 0.1897, 0.4485, 0.8969], ["Li", "2i", 0.1959, 0.1755, 0.6465], ["Li", "2i", 0.1889, 0.9439, 0.3958], ["Li", "2i", 0.4305, 0.0478, 0.8761], ["Li", "2i", 0.4645, 0.5744, 0.3714], ["Li", "2i", 0.4763, 0.322, 0.1136], ["Ge", "2i", 0.1655, 0.7061, 0.1484], ["Ge", "2i", 0.4427, 0.7907, 0.6342], ["O", "2i", 0.1401, 0.2038, 0.8491], ["O", "2i", 0.1787, 0.7111, 0.3244], ["O", "2i", 0.19, 0.9352, 0.593], ["O", "2i", 0.1929, 0.4859, 0.0905], ["O", "2i", 0.3482, 0.6093, 0.7573], ["O", "2i", 0.363, 0.8376, 0.0343], ["O", "2i", 0.3813, 0.3265, 0.5093], ["O", "2i", 0.3934, 0.1037, 0.278]], "relaxed_in": "r²SCAN", "starting_structure": "a measured one from the Crystallography Open Database"}, "values": {"r²SCAN_gap_without_the_coupling_eV": 4.88, "r²SCAN_gap_with_the_coupling_eV": 4.88, "valence_top_at": "near k = (0.14, 0.31, 0.49)", "conduction_bottom_at": "Γ", "valence_spin_splitting_meV": 0, "valence_spin_splitting_coefficient_α_eV_Å": 0, "conduction_spin_splitting_meV": 0, "conduction_spin_splitting_coefficient_α_eV_Å": 0}, "ground_state": {"method": "r²SCAN", "program": "dft", "energy_above_hull_meV_per_atom": 0, "magnetic_order": "none"}, "notes_on_the_results": {"notes": ["Without the coupling, neither edge is a threefold level that lies clear of the other bands, so no split-off energy is given."]}, "run_times": {"this_property": ["r²SCAN+SOC single point with band energies (36 atoms, 30 k-points, with a search for the band edges over many further k-points): 31 s on 16 vCPUs (AMD EPYC)."]}}